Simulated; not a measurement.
{"formula": "Cs2LiNpBr6", "space_group": "Fm-3m", "property": "refractive index and optical absorption", "method": {"name": "r²SCAN+rVV10 by independent particles, moved to HSE06's gap, without excitons, local fields, phonons or spin–orbit coupling", "program": "dft", "known_error": "We have no test on magnets, and in our tests on 54 other crystals with direct gaps over 1.2 eV, it missed the refractive index measured below the gap by 3% on average."}, "notes": ["Spin–orbit coupling, which is left out, splits a partly filled f shell, and may change the gap and this spectrum markedly.", "The onsets share the error of HSE06's gap. We have no test on such magnets, and in our tests on four magnetic dioxides of actinides HSE06 missed the measured gap by 0.3 eV on average.", "The remaining notes are on the crystal's structure and ground state.", "A partly filled 5f shell has several states in r²SCAN, and a calculation can end in one that is up to 0.1 eV per atom above the lowest, with another gap and another ranking of the magnetic orders.", "The ground state's moments on neptunium are the spins alone, without the orbital moments that spin–orbit coupling brings. The real moments on neptunium, and their order, may be quite different, or they may vanish.", "r²SCAN puts the filled 5f levels of neptunium too high and the empty ones too low, so the real gap may be much wider than r²SCAN's, as it was by 1.5 to 2 eV in our tests of three dioxides.", "r²SCAN+rVV10 can choose the wrong magnetic order, or give one to a crystal that really has none."], "caution": "Some of these results are doubtful; see the notes after them.", "structure": {"cell": {"a": 11.12}, "sites": [["Cs", "8c", 0.25, 0.25, 0.25], ["Li", "4a", 0, 0, 0], ["Np", "4b", 0.5, 0.5, 0.5], ["Br", "24e", 0.2425, 0, 0]], "relaxed_in": "r²SCAN+rVV10", "starting_structure": "a calculated one from the Alexandria database"}, "values": {"refractive_index_at_long_wavelengths": 1.76, "electronic_permittivity": 3.09, "refractive_index_at_589_nm": 1.79, "abbe_number": 37, "onset_of_direct_absorption_at_1_per_μm_eV": 4.63, "onset_above_band_gap_eV": 0.94, "onset_of_direct_absorption_at_10_per_μm_eV": 4.83, "direct_absorption_at_589_nm_per_μm": 0, "efficiency_of_an_ideal_solar_cell_0.5_μm_thick_by_direct_absorption_percent": 0.1}, "ground_state": {"method": "r²SCAN+rVV10", "program": "dft", "energy_above_hull_meV_per_atom": 8, "magnetic_order": "ferromagnetic", "kind_of_order_is_decided_in_this_method": false}, "notes_on_the_results": {"notes": ["Every transition is moved up by 1.86 eV, which makes the least direct gap 3.71 eV, as in HSE06. The band gap in HSE06 is 3.69 eV, and without phonons nothing is absorbed between the two.", "The transition across r²SCAN+rVV10's least direct gap, at L, is forbidden or nearly so: its Kane energy 2|p|²/m is under 0.01 eV. No transition at that point up to 3.0 eV higher has a mean Kane energy of 1 eV.", "Direct absorption that is under 1 per μm, but can still matter in a thick piece, begins at the least direct gap of 3.71 eV.", "Some polarisation reaches 1 per μm at 3.98 eV, and each has done so by 4.63 eV. But they don't all reach it at once until 4.85 eV.", "Up to 11 eV, the mean ε₂, smoothed by 0.1 eV, has peaks of 1.1 at 5.0 eV and 4.0 at 8.0 eV.", "The shift exceeds the gap that it corrects, so the strength of the absorption near the edge is uncertain. Where that absorption is strong, the index is uncertain too, even at long wavelengths. In a magnet one shift for all transitions is crude, and those within an ion's own shell, which colour many such crystals, are missing. Its magnetic order, with its orbitals, has less symmetry than the given structure, and so adds to any difference between polarisations. Domains, or warmth, would average that part out. With Np, spin–orbit coupling could lower the edge by anything from almost nothing to about 1.2 eV, and no value from this spectrum is corrected for that. If p, d or f levels of Np form a band edge, spin–orbit coupling mixes them, which can brighten a weak or forbidden transition, though not one that parity forbids, and can shrink the spread between polarisations. r²SCAN+rVV10 misplaces the f levels of Np, so the transitions from or to them are unreliable.", "The order of its spins splits polarisations that the given structure makes alike, so the spread of the onsets is unsure, and the birefringence may owe something to that order.", "The remaining notes are on the crystal's structure and ground state.", "The magnetic order is undecided, since the lowest states are too close to rank with confidence.", "A distortion to a lower symmetry strains the crystal by up to 0.8% and shifts atoms by up to 0.02 Å, which is averaged out in the structure that is given."]}, "run_times": {"this_property": ["HSE06 single point with band energies, 2 runs (10 atoms, 3×3×3 k-mesh, bands at 5 k-points, spin-polarised): 84 s to 3.5 min each on 16 vCPUs.", "PBEsol+U single point, 3 runs (10 atoms, 2×2×2 k-mesh, spin-polarised): 11 to 50 s each on 4 vCPUs (Intel Xeon), summing to 74 s.", "PBEsol+U search for the lowest filling of the orbitals (10 atoms, 2×2×2 k-mesh, spin-polarised, light settings): 31 s on 4 vCPUs (Intel Xeon).", "r²SCAN+rVV10 single point with independent-particle optics, 2 runs (10 atoms, 5×5×5 k-mesh, spin-polarised): 33 s (1 k-point for the optics, 33 empty bands) and 4.8 min (72 empty bands, k·p interpolation between the k-points) on 16 vCPUs.", "Together these used 2.9 vCPU-hours."]}}